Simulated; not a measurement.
{"formula": "InBi", "space_group": "P4/nmm", "property": "surface energy and work function", "of": {"face": "(1 0 0)", "termination": "half a plane of InBi, with InBi at 2.43 Å beneath it as cut"}, "method": {"name": "r²SCAN+rVV10 on a slab", "program": "dft", "known_error": "In our r²SCAN tests, work functions were 0.2 eV too low on average and up to 0.7 (37 faces of 16 crystals), and five elements' mean surface energies within 21% of measurement; compounds' are untested."}, "notes": ["The surface stress is rough: in our test on one face of a metal, it went from 0.8 to 1.9 N/m with the mesh and the thickness.", "Layers, chains or molecules can stay where the learned potential left them, with forces under the limit, so the outer atoms' moves are unsure.", "The cut leaves half of one plane on each side, and a face that ends in a whole plane can have very different values.", "The cut breaks 8.0 In–Bi (3.08 Å) and 8.0 In–In (3.44 Å) bonds per nm², for the two new faces together.", "The slab is bare and stoichiometric. A learned potential (PET-OMat) chose its cut and starting positions, from which r²SCAN+rVV10 relaxed it. A reconstruction may have been missed, and no other thickness was tried.", "The values leave out spin–orbit coupling.", "The remaining notes are on the crystal's structure and ground state.", "A real form can lie above another if it is made at high pressure or temperature. DFT can also misrank two forms, as r²SCAN puts rutile above anatase, and hcp Co above bcc."], "caution": "The crystal's structure or ground state is in some doubt; see the notes after the results.", "values": {"surface_energy_J_per_m2": 0.62, "work_function_eV": 4.1, "tensile_surface_stress_averaged_over_directions_N_per_m": 0.5, "outer_atoms_move_out_from_slab_middle_A": {"In": -0.12, "Bi": -0.55}}, "structure": {"origin_choice": 2, "cell": {"a": 4.863, "c": 5.157}, "sites": [["In", "2a", 0.75, 0.25, 0], ["Bi", "2c", 0.25, 0.25, 0.3667]], "relaxed_in": "r²SCAN+rVV10", "starting_structure": "a measured one from the Crystallography Open Database", "slab": {"atoms": 24, "thickness_A": 14.6, "surface_cell": {"a": 4.86, "b": 10.31, "gamma": 90.0}}}, "ground_state": {"method": "r²SCAN+rVV10", "program": "dft", "energy_above_hull_meV_per_atom": 12, "magnetic_order": "none"}, "notes_on_the_results": {"notes": ["Another cut of this face gives 0.62 J/m².", "The remaining notes are on the crystal's structure and ground state.", "Its cell's c ends 8% longer than in the measured structure from which it began, which is beyond the usual error.", "The crystal lies 12 meV per atom above another structure of this formula, one from the Materials Project in space group F-43m.", "Spin–orbit coupling takes the ground state's density of states at the Fermi level from 0.23 to 0.16 per eV per atom."]}, "run_times": {"this_property": ["The learned potential PET-OMat, first guess at the structure, which DFT may not use (4 atoms): 13 s on 4 vCPUs (AMD EPYC).", "The learned potential PET-OMat, screening and relaxations of candidate slabs, 3 runs (at most 112 atoms): from 19 s (1 face) to 1.9 min (12 faces) on 16 vCPUs (Intel Xeon), summing to 2.6 min.", "r²SCAN+rVV10 relaxation in a fixed cell, 4 runs (cell with vacuum): from 31 s (12 atoms, 64 k-points, 5 steps) to 9.6 min (24 atoms, 32 k-points, 8 steps) on 16 vCPUs, summing to 19 min.", "r²SCAN+rVV10 single point, 5 runs: from 13 s (8 atoms, 1,008 k-points) to 3.1 min (24 atoms, 72 k-points, cell with vacuum) on 16 vCPUs, summing to 4.9 min.", "r²SCAN+rVV10 single point, 3 runs (4 atoms): from 25 s (1,872 k-points) to 56 s (1,824 k-points) on 4 vCPUs (Intel Xeon), summing to 2.1 min.", "Together these used 7.3 vCPU-hours.", "These runs were for 4 cuts of its faces together."]}}